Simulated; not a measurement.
{"formula": "Ag2Au6In", "space_group": "C2/m", "property": "Mössbauer parameters", "of": {"nucleus": "197Au"}, "method": {"name": "r²SCAN", "program": "dft", "known_error": "Those of linear gold(I) were 11 to 38% too small, and those of square-planar gold(III) up to 1.9 mm/s off, most of all where the measured one is near zero."}, "notes": ["Spin–orbit coupling is left out, which can move the gradients at and beside Au and In. In our tests it moved some heavy elements' by next to nothing, and Bi's in Bi₂Se₃ by over half."], "caution": "Some of these results are doubtful; see the notes after them.", "structure": {"cell": {"a": 9.14, "b": 4.199, "c": 8.751, "beta": 106.9}, "sites": [["Ag", "4i", 0.3255, 0, 0.7699], ["Au", "4i", 0.0042, 0, 0.3324], ["Au", "4i", 0.3368, 0, 0.1102], ["Au", "4i", 0.3363, 0, 0.4453], ["In", "2a", 0, 0, 0]], "relaxed_in": "r²SCAN", "starting_structure": "a calculated one from the Alexandria database"}, "values": {"sites": {"Au1": {"isomer_shift_mm_per_s": null, "quadrupole_splitting_mm_per_s": 0.48, "Vzz_1e21_V_per_m2": 4.42, "asymmetry": 0.31, "Vzz_axis": "along its bonds to Au and In"}, "Au2": {"isomer_shift_mm_per_s": null, "quadrupole_splitting_mm_per_s": 0.79, "Vzz_1e21_V_per_m2": 6.8, "asymmetry": 0.76, "Vzz_axis": "at 48° to its shortest bond (to In)"}, "Au3": {"isomer_shift_mm_per_s": null, "quadrupole_splitting_mm_per_s": -0.24, "Vzz_1e21_V_per_m2": -2.15, "asymmetry": 0.67, "Vzz_axis": "along a"}}}, "ground_state": {"method": "r²SCAN", "program": "dft", "energy_above_hull_meV_per_atom": 19, "magnetic_order": "none"}, "notes_on_the_results": {"notes": ["The parameters are for atoms at rest. Velocities are for the γ ray of 77.3 keV. The splitting has the sign of eQVzz, for the ground level's tabulated quadrupole moment Q of +547 mb (Stone, IAEA, INDC(NDS)-0833, 2021). A site's number counts its element's sites in the structure's order.", "At Au1 the isomer shift comes out as −0.04 mm/s.", "At Au2 the isomer shift comes out as +0.71 mm/s.", "At Au3 the isomer shift comes out as −0.38 mm/s.", "At Au3, a coarser mesh of k-points changes the quadrupole splitting by 0.01 mm/s.", "By Löwdin's projections in the DFT code, Au1's d orbitals hold 9.77 electrons, and dxy + dx²−y² − (dxz + dyz)/2 − dz² is +0.03, with z along the axis of Vzz; Au2's d orbitals hold 9.74 electrons, and dxy + dx²−y² − (dxz + dyz)/2 − dz² is +0.02, with z along the axis of Vzz; Au3's d orbitals hold 9.79 electrons, and dxy + dx²−y² − (dxz + dyz)/2 − dz² is +0.01, with z along the axis of Vzz. These counts move charge from anions to cations, so they compare only between sites with like neighbours, and to about 0.03 electron. A positive imbalance makes Vzz more positive, but uneven p orbitals, which aren't counted, often outweigh it.", "The isomer shift is against a source in Pt, from the density at the nucleus by a straight line that is fitted to the measured shifts of 12 sites. It misses those by nearly a fifth of their range, so the shift isn't given as a value."]}, "run_times": {"this_property": ["r²SCAN single point with electric field gradients (9 atoms, 2,560 k-points): 2.1 min on 16 vCPUs (Intel Xeon).", "r²SCAN single point with electric field gradients on a coarser k-mesh as a check (9 atoms, 1,296 k-points): 50 s on 16 vCPUs (Intel Xeon).", "r²SCAN single point (9 atoms, 576 k-points): 18 s on 16 vCPUs (AMD EPYC).", "Together these used 51 vCPU-minutes."]}}